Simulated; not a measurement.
{"formula": "Ca3Ga3TaSi2O14", "space_group": "P321", "property": "relaxed structure and ground state", "method": {"name": "LDA", "program": "dft", "in_general": "The crystal is relaxed with density functional theory in a plane-wave PAW code, using LDA, the local density approximation, with spin. DFT starts from a learned potential's guess (PET-MAD or PET-OMat) where that lies near the starting structure, and from the starting structure too where the guess goes far. A few collinear magnetic orders are tried wherever a moment survives, and the relaxation keeps the starting symmetry unless such an order lowers it. All this is at 0 K, for perfectly ordered crystals, without zero-point energy, spin–orbit coupling, a Hubbard U or long-range dispersion forces.", "caveats": ["Its PAW files were made for PBE, and in tests two programs' LDA formation energies typically differed by 0.01 eV per atom, and by 0.02 in oxides."]}, "structure": {"cell": {"a": 7.982, "c": 4.92}, "sites": [["Ca", "3e", 0.4243, 0, 0], ["Ga", "3f", 0.747, 0, 0.5], ["Ta", "1a", 0, 0, 0], ["Si", "2d", "1/3", "2/3", 0.5522], ["O", "2d", "1/3", "2/3", 0.228], ["O", "6g", 0.0799, 0.2258, 0.2381], ["O", "6g", 0.1539, 0.6791, 0.695]], "relaxed_in": "LDA", "starting_structure": "a measured one from the Crystallography Open Database", "before_relaxation": {"space_group": "P321", "cell": {"a": 8.108, "c": 4.985}, "sites": [["Ca", "3e", 0.4241, 0, 0], ["Ga", "3f", 0.7457, 0, 0.5], ["Ta", "1a", 0, 0, 0], ["Si", "2d", "1/3", "2/3", 0.5502], ["O", "2d", "1/3", "2/3", 0.2305], ["O", "6g", 0.0849, 0.225, 0.2367], ["O", "6g", 0.1572, 0.6806, 0.6871]]}}, "values": {"volume_Å3_per_atom": 11.8, "density_g_per_cm3": 4.84, "formation_energy_eV_per_atom": -2.988, "band_gap_eV": 4.21, "least_direct_gap_eV": 4.25, "magnetic_order": "none"}, "measured": ["Measured at an unlisted temperature: a = 8.108 Å and c = 4.985 Å (Zeitschrift für Kristallographie - New Crystal Structures 218, 389, 2003; COD 8100499). The relaxed volume is 4.3% smaller. In the measured cell, the relaxed fractional coordinates put every atom within 0.05 Å of its measured place."], "notes_on_the_results": {"notes": ["Relaxed Ca₃Ga₃TaSi₂O₁₄: space group P321, 23 atoms in the primitive cell, 11.80 Å³ per atom, 4.84 g/cm³", "Neighbours: Ca has 8 O (4 at 2.30 to 2.32 and 4 at 2.63 to 2.82 Å). Ga has 4 O (2 at 1.82 and 2 at 1.84 Å) [GaO₄ tetrahedron, angles 102 to 128°]. Ta has 6 O at 1.97 Å [TaO₆ octahedron, angles 82 to 103°]. Si has 4 O (1 at 1.60 and 3 at 1.64 Å) [SiO₄ tetrahedron, angles 103 to 115°]. O1 has 1 Si at 1.60 Å and 3 Ca at 2.63 Å. O2 has 1 Ga at 1.82 Å, 1 Ta at 1.97 Å (Ga–O–Ta 114°) and 1 Ca at 2.30 Å. O3 has 1 Si at 1.64 Å, 1 Ga at 1.84 Å (Si–O–Ga 122°) and 2 Ca at 2.32 and 2.82 Å. The shortest Ga–Si distance is 3.04 Å, Ga–Ta 3.18 Å, Ca–Si 3.24 Å, Ca–Ta 3.39 Å, Ga–Ga 3.50 Å and Ca–Ga 3.56 Å.", "Formation energy: −2.988 eV per atom, from fcc Ca (space group Fm-3m), α-Ga (space group Cmce), bcc Ta (space group Im-3m), Si (space group Fd-3m) and O₂ molecules.", "Magnetism: no moments survive from a start with parallel spins.", "Band gap (LDA): 4.21 eV, indirect, from M to Γ. The least direct gap is 4.25 eV, at Γ."]}, "run_times": {"this_calculation": ["The learned potential PET-MAD, first guess at the structure, which DFT may not use (23 atoms): 10 s on 4 vCPUs (AMD EPYC).", "LDA single point, 2 runs (23 atoms): 24 s (180 k-points) and 30 s (36 k-points, spin-polarised) on 4 vCPUs (Intel Xeon).", "LDA relaxation (23 atoms, 36 k-points, 7 steps): 59 s on 4 vCPUs (AMD EPYC).", "LDA single point with band energies, 2 runs (23 atoms, 36 k-points): 33 s (bands at 27 k-points) and 66 s (bands at 54 k-points) on 4 vCPUs (Intel Xeon).", "Together these used 15 vCPU-minutes."]}}